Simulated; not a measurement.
{"formula": "PbHg2UO6", "space_group": "R-3", "property": "band gap", "method": {"name": "HSE06, without phonons or spin–orbit coupling, but for the values that name the coupling", "program": "dft", "known_error": "In our three tests on gaps that end in an empty f level, HSE06 without spin–orbit coupling lay 0 to 1.1 eV above the measured optical gap."}, "notes": ["HSE06's band edges were sought on its k-mesh, at points where the ground state's bands lie at or near their edges, and where its own levels pointed to a narrower gap. So a place that symmetry doesn't fix is usually taken from those bands, and is only rough.", "The change that spin–orbit coupling makes to the gap is from HSE06 made self-consistent with it.", "Coordinates of k are in the reciprocal axes of the conventional cell."], "structure": {"cell": {"a": 5.974, "c": 15.273}, "sites": [["Pb", "3a", 0, 0, 0], ["Hg", "6c", 0, 0, 0.2596], ["U", "3b", 0, 0, 0.5], ["O", "18f", 0.0075, 0.2882, 0.5802]], "relaxed_in": "r²SCAN", "starting_structure": "a calculated one from the Alexandria database"}, "values": {"band_gap_eV": 2.64, "gap_type": "indirect", "valence_top_at": "zone-boundary point k = (0.5, 0, 0.5)", "conduction_bottom_at": "near k = (0, 0, 0.75)", "least_direct_gap_eV": 2.89, "least_direct_gap_at": "zone-boundary point k = (0.5, 0, 0.5)", "band_gap_with_spin_orbit_eV": 2.53, "least_direct_gap_with_spin_orbit_eV": 2.73}, "ground_state": {"method": "r²SCAN", "program": "dft", "energy_above_hull_meV_per_atom": 91, "band_gap_eV": 1.54, "band_gap_with_spin_orbit_eV": 1.35, "magnetic_order": "none"}, "run_times": {"this_property": ["HSE06 single point with band energies, 2 runs (10 atoms): 19 s (3×3×3 k-mesh, bands at 2 k-points) and 38 s (4×4×4 k-mesh, bands at 1 k-point) on 16 vCPUs (Intel Xeon).", "HSE06+SOC single point with band energies (10 atoms, 3×3×3 k-mesh, bands at 2 k-points): 91 s on 16 vCPUs (Intel Xeon).", "Together these used 39 vCPU-minutes."]}}